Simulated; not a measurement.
{"formula": "Sr2ScGaS5", "space_group": "Cmc2_1", "property": "refractive index and optical absorption", "method": {"name": "r²SCAN by independent particles, moved to HSE06's gap, without excitons, local fields, phonons or spin–orbit coupling", "program": "dft", "known_error": "In our tests on 54 crystals with direct gaps over 1.2 eV, it missed the refractive index measured below the gap by 3% on average, while Abbe numbers were about a quarter too high, and absorption near the edge was often only half the measured."}, "notes": ["The onsets share the error of HSE06's gap. In our tests on 150 semiconductors to which it gave 1 to 4 eV, HSE06 missed the measured gap by 0.3 eV on average, and was up to about 1 eV too narrow in ionic ones.", "The remaining notes are on the crystal's structure and ground state.", "The gap in r²SCAN is typically 20 to 30% too narrow, by our tests."], "structure": {"cell": {"a": 3.861, "b": 17.436, "c": 12.265}, "sites": [["Sr", "4a", 0, 0.1177, 0], ["Sr", "4a", 0, 0.1299, 0.3634], ["Sc", "4a", 0, 0.2101, 0.6566], ["Ga", "4a", 0, 0.4404, 0.2476], ["S", "4a", 0, 0.0502, 0.6421], ["S", "4a", 0, 0.2919, 0.0191], ["S", "4a", 0, 0.3131, 0.3046], ["S", "4a", 0, 0.3509, 0.678], ["S", "4a", 0, 0.4989, 0.9062]], "relaxed_in": "r²SCAN", "starting_structure": "a calculated one from the Alexandria database"}, "values": {"refractive_index_at_long_wavelengths": 2.31, "electronic_permittivity": 5.33, "refractive_index_at_589_nm": 2.42, "refractive_index_at_589_nm_by_polarisation": {"along a": 2.46, "along b": 2.4, "along c": 2.41}, "birefringence_at_long_wavelengths": 0.049, "birefringence_at_589_nm": 0.066, "abbe_number": 15, "onset_of_direct_absorption_at_1_per_μm_eV": 3.18, "onset_above_band_gap_eV": 0.25, "onset_of_direct_absorption_at_10_per_μm_eV": 3.91, "direct_absorption_at_589_nm_per_μm": 0, "efficiency_of_an_ideal_solar_cell_0.5_μm_thick_by_direct_absorption_percent": 2.7}, "ground_state": {"method": "r²SCAN", "program": "dft", "energy_above_hull_meV_per_atom": 13, "magnetic_order": "none"}, "notes_on_the_results": {"notes": ["Every transition is moved up by 0.67 eV, which makes the least direct gap 3.06 eV, as in HSE06. The band gap in HSE06 is 2.93 eV, and without phonons nothing is absorbed between the two.", "The transition across r²SCAN's least direct gap, at Γ, is forbidden or nearly so: its Kane energy 2|p|²/m is under 0.01 eV. The first transition at that point whose mean Kane energy is 1 eV or more lies 0.07 eV higher.", "The polarisations' onsets lie close together: their spread, from where one reaches 1 per μm to where all do, is 0.08 eV.", "Up to 10 eV, the mean ε₂, smoothed, has peaks of 5.3 at 4.7 eV, 7.2 at 6.1 eV and 7.8 at 8.1 eV.", "Sunlight (AM1.5G) offers 2.3 mA/cm² above the band gap of 2.93 eV, of which a film 500 nm thick on a mirror, with no reflection at its front, absorbs 1.1 by direct transitions. With only the radiative loss of a perfect absorber with that gap, a film's efficiency would be 2.7%."]}, "run_times": {"this_property": ["HSE06 single point with band energies (18 atoms, 24 k-points, bands at 2 k-points): 40 s on 16 vCPUs (AMD EPYC).", "r²SCAN single point with independent-particle optics, 2 runs (18 atoms, 81 k-points): 67 s (1 k-point for the optics, 61 empty bands) and 19 min (107 empty bands) on 4 vCPUs (AMD EPYC).", "Together these used 90 vCPU-minutes."]}}